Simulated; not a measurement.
{"step": "SiC* → C* + Si*", "face": "Ru(0001)", "about": "Part of a survey of atoms and small clusters of C, B, Si and P, some with N or O, which a precursor or co-reactant might leave in the thermal atomic layer deposition of Ru on itself. The slab was cut from the crystal at rev-vdW-DF2's lattice (a = 2.711, c = 4.276 Å), and is 6.4 Å thick, with its lowest 50% of atoms held. In rev-vdW-DF2's tests of this slab with Cl, CO and an adatom, a finer k-mesh than the energies' moved an energy of adsorption by up to 0.01 eV (0.5%), a wider cell (where the site was the same) by 0.01 eV (0.6%), and more held layers by 0.07 eV (3.3%), where the percentages are of those energies' mean size.", "method": "Plane-wave PAW DFT in our DFT code. rev-vdW-DF2 made the structures and vibrations, from starts that learned potentials proposed, and r²SCAN+rVV10, optB88-vdW and RPBE are single points on those structures. optB88-vdW is close kin to rev-vdW-DF2, so their agreement shows little, and RPBE has no dispersion, so it binds large fragments too weakly. A star marks what is adsorbed. Each fragment is alone in its cell on a clean face, where a film that grows is crowded and rough. Energies are electronic, with no zero-point energy unless they say so. The slab is Ru64, with its lowest 32 atoms held, in a cell of 1.02 nm² by 22.5 Å, with a dipole correction. Its k-mesh is 2×2 shifted for structures and 3×3 shifted for energies, which are extrapolated from a Gaussian smearing of 0.2 eV. Each energy had a search for lower electronic states. rev-vdW-DF2's also tested for a magnet, and the other methods have spin only where it found one. Wavenumbers are with the slab held still, so by the reduced mass the stretch of a bond to one of its atoms is too low, by up to about half where that atom is much the lighter. Reactants and products are each at their lowest found, and apart, from runs that aren't among those timed here. Atoms count as bonded within 1.22 times the sum of their covalent radii plus 0.1 Å, and hollows of different stacking aren't told apart.", "search": "The learned potential PET-MAD began 18 scans and 40 guesses with the bonds half made, and refined the lowest, which it also tried at 24 other places. Another learned potential climbed from 32 copies of the lowest tops. DFT tried 1 of the lowest paths, and a lower one may exist. Moves between sites and conformers are taken to be faster than the step. One calculator jumped between all these structures, which is the likely cause of any warning on its trajectory's energy.", "known_errors": ["Against 15 barriers of small molecules on Ru, Rh, Ir and NiAl, derived from measurements (three are those of functionals that match molecular beams, one of them RPBE), the mean absolute error was 0.41 eV (46% of the mean size) in rev-vdW-DF2, 0.50 (55%) in r²SCAN+rVV10, 0.35 (39%) in optB88-vdW and 0.16 (18%) in RPBE. On average rev-vdW-DF2 put the 7 from the gas 0.56 eV (77%) too low, the 5 splittings on the surface 0.29 eV (31%) too low and the 3 recombinations 0.28 eV (22%) too high. In rev-vdW-DF2, 29 differences between them of over 0.2 eV (0.87 on average) were 58% off, and 86% had the right sign. So rev-vdW-DF2 missed our pass mark (0.2 eV and 25%, with differences under 50% off and 85% right in sign). RPBE met it. Trends between faces are barely tested. No measured case had a halogen, a precursor or a large ligand, or was on Mo or a silicide.", "No measured case had B, Si, P, a bare cluster or a C–C scission, and the error in an energy of formation grows with each atom.", "A random 162 steps were searched again on PET-MAD alone, about three times as hard and from another seed. In rev-vdW-DF2 its top was over 0.1 eV lower (about 14% of a typical barrier) in 24, and that much higher in 11. Only 10 of the lower ones were converged saddles that lead to the products, and those were at most 0.5 eV lower.", "As a test of the program alone, VASP made r²SCAN+rVV10 single points on the same structures for 1099 steps of smaller fragments without spin. Its barriers differed from our DFT code's by a mean 0.004 eV (0.6% of their mean size), and by at most 0.03."], "outcome": "The top is a saddle that was converged on DFT's forces, with a negative curvature along its mode. DFT relaxations from its two sides gave the structures before and after it. Those could stop at 0.05 eV/Å, so either may be a shelf and no true minimum.", "top_above_the_reactants_eV": {"rev-vdW-DF2": 0.35, "r²SCAN+rVV10": 0.37, "optB88-vdW": 0.35, "RPBE": 0.39, "range": "0.04 eV, 11% of their mean size (0.02 eV without RPBE)"}, "reaction_energy_eV": {"rev-vdW-DF2": -0.31, "r²SCAN+rVV10": -0.44, "optB88-vdW": -0.31, "RPBE": -0.24, "range": "0.20 eV, 62% of their mean size (0.13 eV without RPBE)", "signs": "agree"}, "rates": {"about": "By transition-state theory, at kT/h over the highest in free energy of the top and the two sides, with no tunnelling, diffusion or count of equivalent paths. Where two fragments meet, a constant is per site, and is to be multiplied by both coverages. The adsorbate's atoms vibrate harmonically on a rigid slab, with imaginary modes and those under 50 cm⁻¹ raised to that, which understates the entropy of what is loosely bound.", "°C": [200, 300, 400], "forward": {"rev-vdW-DF2_zero_point_change_to_the_top_eV": -0.01, "rev-vdW-DF2_prefactor_over_the_top_at_300_°C_per_s": "3.2e+12", "log10_rate_constant_per_s": {"rev-vdW-DF2": [8.9, 9.6, 10.0], "r²SCAN+rVV10": [8.7, 9.4, 9.8], "optB88-vdW": [8.9, 9.5, 10.0], "RPBE": [8.5, 9.2, 9.7], "range": [0.4, 0.4, 0.3], "range_without_RPBE": [0.2, 0.2, 0.2]}}, "backward": {"rev-vdW-DF2_zero_point_change_to_the_top_eV": -0.02, "rev-vdW-DF2_prefactor_over_the_top_at_300_°C_per_s": "5.6e+12", "log10_rate_constant_per_s": {"rev-vdW-DF2": [5.9, 7.2, 8.0], "r²SCAN+rVV10": [4.3, 5.8, 6.8], "optB88-vdW": [5.9, 7.1, 8.0], "RPBE": [6.3, 7.4, 8.3], "range": [2.0, 1.6, 1.5], "range_without_RPBE": [1.6, 1.4, 1.2]}}}, "in_rev-vdW-DF2": {"apart": {"SiC*": "C to 3 Ru; Si to 3 Ru", "C*": "C to 3 Ru", "Si*": "Si to 3 Ru"}, "along_the_path": {"before": {"eV_against_the_top_on_the_structures_mesh": -0.36, "parting_C1–Si2_Å": 1.91, "bonded": "C to 3 Ru; Si to 3 Ru"}, "top": {"eV_against_the_top_on_the_structures_mesh": 0.0, "parting_C1–Si2_Å": 2.39, "bonded": "C to 3 Ru; Si to 3 Ru"}, "after": {"eV_against_the_top_on_the_structures_mesh": -0.37, "parting_C1–Si2_Å": 3.13, "bonded": "C to 3 Ru; Si to 3 Ru"}}, "at_the_top": {"bonds_to_the_slab_Å": {"C1–Ru(s)": [1.94, 1.94, 1.97], "Si2–Ru(s)": [2.34, 2.38, 2.86]}, "own_bonds_Å": {"C1–Si2": 2.39}, "bader_charge_e": -0.14, "bader_charges_e": {"C1": -0.71, "Si2": 0.57}, "work_function_eV": {"clean": 5.3, "with_it": 5.29}, "d_band_centre_of_the_bonded_atoms_when_clean_eV": -1.46, "largest_move_of_a_slab_atom_Å": 0.13, "wavenumbers_cm-1": "150i 208 294 446 484 534", "structure_Å": "C1 0.00 0.00 1.12; Si2 -1.40 1.77 1.91; Ru(s) 0.06 1.65 0.04; Ru(s) 1.44 -0.81 0.09; Ru(s) -1.43 -0.80 0.09; Ru(s) -1.34 3.94 0.05; Ru(s) -2.80 1.56 0.04"}}, "run_times": ["a search for a fragment's poses with the learned potential PET-MAD (66 atoms): 76 s on 16 vCPUs (AMD EPYC).", "a search for a step's saddles with the learned potential PET-MAD (66 atoms): 221 s on 16 vCPUs (AMD EPYC).", "rev-vdW-DF2 search for a saddle and its ends in our DFT code, with the learned potential PET-MAD choosing the steps (66 atoms): 356 s on 16 vCPUs (Intel Xeon).", "rev-vdW-DF2 relaxation of a slab in our DFT code (64 atoms): 29 s on 16 vCPUs (AMD EPYC).", "rev-vdW-DF2 single point on a slab in our DFT code, with a search for lower electronic states, 3 runs (64 to 66 atoms): 16 to 315 s each on 16 vCPUs (AMD EPYC, Intel Xeon).", "r²SCAN+rVV10 single point on a slab in our DFT code, with a search for lower electronic states, 2 runs (64 to 66 atoms): 130 to 171 s each on 16 vCPUs (AMD EPYC, Intel Xeon).", "optB88-vdW single point on a slab in our DFT code, with a search for lower electronic states, 2 runs (64 to 66 atoms): 32 to 51 s each on 16 vCPUs (AMD EPYC).", "RPBE single point on a slab in our DFT code, with a search for lower electronic states, 2 runs (64 to 66 atoms): 24 to 34 s each on 16 vCPUs (AMD EPYC).", "searches for saddles and their ends with a learned potential, and not DFT (66 atoms): 18 s on one shared H100.", "rev-vdW-DF2 force constants of an adsorbate by finite differences in our DFT code (66 atoms): 192 s on 16 vCPUs (Intel Xeon)."]}